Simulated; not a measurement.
{"formula": "Mn3Co4Ga", "space_group": "I4/mmm", "property": "surface energy and work function", "of": {"face": "(1 0 1)", "termination": "half a plane of Ga, with Co at 0.49 Å beneath it as cut"}, "method": {"name": "r²SCAN on a slab", "program": "dft", "known_error": "In our r²SCAN tests on four faces of Fe and Ni, work functions were 0.25 to 1.0 eV too low, and Fe's mean surface energy matched measurement; other magnets' are untested."}, "notes": ["The slab was started in the crystal's magnetic order, and no other was tried at the face.", "The surface stress is rough: in our test on one face of a metal, it went from 0.8 to 1.9 N/m with the mesh and the thickness.", "The moments are sizes, for each element's outermost atoms, however deep those lie. Each is within a sphere whose radius is about 0.4 of its atom's shortest bond, so a change in that bond at the face changes the value by that alone.", "The cut leaves half of one plane on each side, and a face that ends in a whole plane can have very different values.", "The cut breaks 24.8 Mn–Co (2.43 to 2.48 Å), 16.5 Co–Co (2.83 Å), 16.5 Co–Ga (2.48 Å), 12.4 Mn–Ga (2.83 to 2.84 Å) and 8.3 Mn–Mn (2.83 Å) bonds per nm², for the two new faces together.", "The slab is bare and stoichiometric. A learned potential (PET-OMat) chose its cut and starting positions, from which r²SCAN relaxed it. A reconstruction may have been missed, and no other thickness was tried.", "The remaining notes are on the crystal's structure and ground state.", "r²SCAN puts the magnetic metals Cr, Fe and Co too low in energy beside many of their compounds, so one that has been made can seem unstable, most of all where that element is among its competing phases.", "r²SCAN can give a metal moments that are too large, or that the real one lacks, and can choose the wrong order.", "r²SCAN's large moments on Mn made several metals' volumes over 5% too large in our tests."], "values": {"surface_energy_J_per_m2": 2.46, "work_function_eV": 4.46, "tensile_surface_stress_averaged_over_directions_N_per_m": -0.8, "outer_atoms_move_out_from_slab_middle_A": {"Ga": -0.07}, "moment_within_spheres_of_topmost_atoms_μB": {"Co": {"least": 1.65, "greatest": 2.04}, "Mn": 3.57}, "their_moment_within_spheres_in_the_crystal_μB": {"Co": 1.0, "Mn": 2.84}}, "structure": {"cell": {"a": 4.003, "c": 11.417}, "sites": [["Mn", "2a", 0, 0, 0], ["Mn", "4e", 0, 0, 0.2513], ["Co", "8g", 0, 0.5, 0.1286], ["Ga", "2b", 0, 0, 0.5]], "relaxed_in": "r²SCAN", "starting_structure": "a calculated one from the Alexandria database", "slab": {"atoms": 48, "thickness_A": 11.3, "surface_cell": {"a": 4.0, "b": 12.1, "gamma": 90.0}}}, "ground_state": {"method": "r²SCAN", "program": "dft", "energy_above_hull_meV_per_atom": 46, "magnetic_order": "ferromagnetic"}, "notes_on_the_results": {"notes": ["Another cut of this face gives 2.46 J/m², as the mean of its two sides.", "Another cut of this face gives 2.43 J/m², as the mean of its two sides."]}, "run_times": {"this_property": ["The learned potential PET-OMat, first guess at the structure, which DFT may not use (8 atoms): 8 s on 4 vCPUs (Intel Xeon).", "The learned potential PET-OMat, screening and relaxations of candidate slabs, 3 runs (at most 96 atoms): from 26 s (1 face) to 2.1 min (14 faces) on 16 vCPUs, summing to 3.0 min.", "r²SCAN relaxation in a fixed cell (16 atoms, 81 k-points, spin-polarised, cell with vacuum, 7 steps): 97 s on 4 vCPUs (Intel Xeon 6975P-C).", "r²SCAN relaxation in a fixed cell (32 atoms, 49 k-points, spin-polarised, cell with vacuum, 5 steps): 63 s on 16 vCPUs (AMD EPYC).", "r²SCAN single point, 3 runs (spin-polarised): from 67 s (8 atoms, 2,352 k-points) to 2.1 min (8 atoms, 2,300 k-points) on 4 vCPUs, summing to 4.5 min.", "r²SCAN single point (32 atoms, 100 k-points, spin-polarised, cell with vacuum): 95 s on 16 vCPUs (AMD EPYC).", "r²SCAN relaxation in a fixed cell, 3 runs (spin-polarised, cell with vacuum): from 2.5 min (24 atoms, 81 k-points, 7 steps) to 15 min (48 atoms, 30 k-points, 9 steps) on 16 vCPUs (AMD EPYC), summing to 20 min.", "r²SCAN single point, 6 runs (spin-polarised): from 53 s (8 atoms, 3,528 k-points) to 7.7 min (48 atoms, 63 k-points, cell with vacuum) on 16 vCPUs (AMD EPYC), summing to 17 min.", "Together these used 12 vCPU-hours.", "These runs were for 5 cuts of its faces together."]}}